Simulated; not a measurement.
{"formula": "Nb5VW4", "space_group": "P4/mmm", "property": "electric field gradients and quadrupole couplings", "method": {"name": "r²SCAN", "program": "dft", "known_error": "In our tests on 74 crystals, none a known magnet or with a U, 83 quadrupole couplings lay typically 10% from the measured ones, but small ones can be far off, and in four salts with nearly degenerate d orbitals Fe's Mössbauer splittings were mostly 1.6 to 3 times too large."}, "notes": ["The gradients are for atoms at rest. Vzz is the tensor's principal value of largest size. A coupling is the size of eQVzz/h, for the isotope's tabulated quadrupole moment Q (Stone, IAEA, INDC(NDS)-0833, 2021). A site's number counts its element's sites in the structure's order.", "Spin–orbit coupling is left out, which can move the gradients at and beside W. In our tests it moved some heavy elements' by next to nothing, and Bi's in Bi₂Se₃ by over half.", "We haven't compared a gradient at W2 with measurement, so the known error doesn't cover it.", "The gradients are those of the magnetic state, whose order, uneven filling of the orbitals or slight distortion can give a site a gradient or an asymmetry that the structure's symmetry forbids. Where it makes a site's atoms differ, the largest is given. An NQR line leaves out the hyperfine field of that order, which would split it.", "The remaining notes are on the crystal's structure and ground state.", "r²SCAN can give a metal moments that are too large, or that the real one lacks, and can choose the wrong order."], "caution": "Some of these results are doubtful; see the notes after them.", "structure": {"cell": {"a": 3.227, "c": 16.065}, "sites": [["Nb", "1a", 0, 0, 0], ["Nb", "2g", 0, 0, 0.201], ["Nb", "2g", 0, 0, 0.4005], ["V", "1d", 0.5, 0.5, 0.5], ["W", "2h", 0.5, 0.5, 0.1005], ["W", "2h", 0.5, 0.5, 0.3023]], "relaxed_in": "r²SCAN", "starting_structure": "a calculated one from the Alexandria database"}, "values": {"sites": {"Nb1": {"Vzz_1e21_V_per_m2": -0.11, "asymmetry": 0.0, "Vzz_axis": "along c", "isotope": "93Nb", "quadrupole_coupling_size_MHz": 0.878, "highest_NQR_line_MHz": 0.146}, "Nb2": {"Vzz_1e21_V_per_m2": -0.1, "asymmetry": 0.0, "Vzz_axis": "along c", "isotope": "93Nb", "quadrupole_coupling_size_MHz": 0.783, "highest_NQR_line_MHz": 0.13}, "Nb3": {"Vzz_1e21_V_per_m2": 0.29, "asymmetry": 0.0, "Vzz_axis": "along c", "isotope": "93Nb", "quadrupole_coupling_size_MHz": 2.21, "highest_NQR_line_MHz": 0.369}, "V": {"Vzz_1e21_V_per_m2": 0.27, "asymmetry": 0.0, "isotope": "51V", "quadrupole_coupling_size_MHz": 0.343, "highest_NQR_line_MHz": 0.073}, "W1": {"Vzz_1e21_V_per_m2": null}, "W2": {"Vzz_1e21_V_per_m2": -1.89, "asymmetry": 0.0}}}, "ground_state": {"method": "r²SCAN", "program": "dft", "energy_above_hull_meV_per_atom": 46, "magnetic_order": "antiferromagnetic"}, "notes_on_the_results": {"notes": ["In 10²¹ V/m², Vzz comes out as +0.23 (asymmetry 0.00) at W1. That isn't given as a value, since it changes much with the k-points.", "At Nb1, a coarser mesh of k-points changes the gradient by 28%.", "At Nb2, a coarser mesh of k-points changes the gradient by 21%.", "At Nb3, a coarser mesh of k-points changes the gradient by 18%.", "By Löwdin's projections, Nb1's d orbitals hold 4.36 electrons, and dxy + dx²−y² − (dxz + dyz)/2 − dz² is −0.01, with z along the axis of Vzz; Nb2's d orbitals hold 4.36 electrons, and dxy + dx²−y² − (dxz + dyz)/2 − dz² is 0.00, with z along the axis of Vzz; Nb3's d orbitals hold 4.42 electrons, and dxy + dx²−y² − (dxz + dyz)/2 − dz² is +0.02, with z along the axis of Vzz. These counts move charge from anions to cations, so they compare only between sites with like neighbours, and to about 0.03 electron. A positive imbalance makes Vzz more positive, but uneven p orbitals, which aren't counted, often outweigh it.", "At V and W2, a coarser mesh of k-points may change the gradient by up to a quarter, or by 0.04 × 10²¹ V/m² where it is small."]}, "run_times": {"this_property": ["r²SCAN single point with electric field gradients, 2 runs (20 atoms, spin-polarised): 24 s (256 k-points) and 46 s (588 k-points) on 16 vCPUs (Intel Xeon).", "r²SCAN single point (20 atoms, 256 k-points, spin-polarised): 41 s on 16 vCPUs (Intel Xeon).", "Together these used 30 vCPU-minutes."]}}